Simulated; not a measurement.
{"formula": "HfV2", "space_group": "I4_122", "property": "phonon-limited electrical resistivity", "method": {"name": "An attempt at harmonic phonons and their coupling to each spin's electrons by linear response in PBEsol, without spin–orbit coupling", "program": "dft", "known_error": "It leaves out magnons and disorder of the spins, and in our tests it gave 0.24 to 0.79 times the measured resistivities of seven magnets that are ordered at 300 K, and Fe's current a polarisation of 21%, against 77% measured in a film (arXiv:2412.20531)."}, "notes": ["It's in PBEsol since we don't run r²SCAN's linear response on magnets.", "The remaining notes are on the crystal's structure and ground state.", "A real form can lie above another if it is made at high pressure or temperature. DFT can also misrank two forms, as r²SCAN puts rutile above anatase, and hcp Co above bcc.", "r²SCAN can give a metal moments that are too large, or that the real one lacks, and can choose the wrong order."], "caution": "The crystal's structure or ground state is in some doubt; see the notes after the results.", "values": {"resistivity_300K_microohm_cm": null}, "structure": {"cell": {"a": 5.402, "c": 6.893}, "sites": [["Hf", "4a", 0, 0, 0], ["V", "8f", 0.5085, 0.25, 0.125]], "relaxed_in": "r²SCAN", "starting_structure": "a measured one from the Crystallography Open Database"}, "ground_state": {"method": "r²SCAN", "program": "dft", "energy_above_hull_meV_per_atom": 29, "magnetic_order": "antiferromagnetic"}, "notes_on_the_results": {"notes": ["No value is given. PBEsol loses its moments, so the response would be of another state than the ground state's. Either state may be the real one.", "The remaining notes are on the crystal's structure and ground state.", "The crystal's structure is within 0.1 Å of space group I4_1/amd.", "The crystal's relaxation began in space group Fd-3m with 6 atoms in the primitive cell, and didn't keep that symmetry.", "Another structure of this formula, one built by analogy with a form of ZrV₂, in space group P6_3/mmc, lies 8 meV per atom below the crystal.", "Against the structure on which the magnetic orders were first compared, the lowest one's relaxation strains the crystal by up to 6.9% and shifts atoms by up to 0.04 Å."]}, "run_times": {"this_property": ["PBEsol single point, 2 runs (12 atoms, spin-polarised): 16 s (54 k-points) and 86 s (490 k-points) on 4 vCPUs (Intel Xeon).", "PBEsol relaxation, 2 runs (12 atoms, 192 k-points): 23 s (2 steps) and 79 s (15 steps) on 4 vCPUs (Intel Xeon).", "PBEsol relaxation (12 atoms, 490 k-points, 6 steps): 13 s on 16 vCPUs (AMD EPYC).", "Together these used 17 vCPU-minutes."]}}